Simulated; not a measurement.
{"formula": "Dy3NTe3", "space_group": "P2_1/c", "property": "Bader charges", "method": {"name": "r²SCAN+rVV10, with Bader's analysis of the density", "program": "our DFT code", "known_error": "In our tests on ten compounds of lanthanides with 4f in the core, our DFT code's charge on the lanthanide was 0.03 to 0.08 e higher than VASP's, and no other element's differed by more."}, "notes": ["Sites are numbered by element in the order of the structure's list, and are given only where an element's atoms differ by 0.05 e or more.", "A Bader charge is not an oxidation state: in a salt it's usually smaller, and in an alloy it also counts how the atoms share the space.", "Our own script averages the atoms' charges, and gives any maximum of the density on a bond between two like atoms of a non-metal or metalloid to those atoms.", "The values leave out spin–orbit coupling.", "The remaining notes are on the crystal's structure and ground state.", "Dy is calculated as trivalent, with its 4f electrons held in the core, so their moment and levels are left out. Its PAW file is pslibrary's, regenerated with an added f projector that was set by agreement with VASP.", "The gap in r²SCAN+rVV10 is typically 20 to 30% too narrow, by our tests.", "With spin–orbit coupling a gap in r²SCAN+rVV10 is usually too narrow, so it needn't be nearer the real one than the gap without.", "The ground state's values with spin–orbit coupling are our DFT code's without it, plus the changes that VASP finds in r²SCAN, since our DFT code can't add it with our PAW files that hold 4f electrons in the core."], "caution": "The crystal's structure or ground state is in some doubt; see the notes after the results.", "structure": {"cell": {"a": 8.056, "b": 11.887, "c": 8.602, "beta": 109.09}, "sites": [["Dy", "4e", 0.1021, 0.0229, 0.3612], ["Dy", "4e", 0.2676, 0.7094, 0.1555], ["Dy", "4e", 0.3403, 0.0885, 0.7952], ["N", "4e", 0.1736, 0.5347, 0.1237], ["Te", "4e", 0.0079, 0.234, 0.6873], ["Te", "4e", 0.2745, 0.5196, 0.5841], ["Te", "4e", 0.4537, 0.1901, 0.5162]], "relaxed_in": "r²SCAN+rVV10", "starting_structure": "a calculated one from the Materials Project"}, "values": {"mean_charges_e": {"Dy": 1.83, "N": -1.79, "Te": -1.23}, "charges_of_unlike_sites_e": {"Dy1": 1.89, "Dy2": 1.82, "Dy3": 1.79, "Te1": -1.2, "Te2": -1.23, "Te3": -1.27}, "mean_basin_volumes_Å3": {"Dy": 17.1, "N": 16.1, "Te": 42.4}}, "ground_state": {"method": "r²SCAN+rVV10", "program": "our DFT code", "energy_above_hull_meV_per_atom": 0, "magnetic_order_without_4f_moments": "none"}, "notes_on_the_results": {"notes": ["The remaining notes are on the crystal's structure and ground state.", "Learned potentials relaxed some other structures of this formula and put them higher, and DFT didn't calculate them, so one may still be lower.", "The ground state's band edges weren't searched for again with spin–orbit coupling, so its gap with that may be too wide."]}, "run_times": {"this_property": ["Our DFT code, r²SCAN+rVV10 single point with Bader charges (28 atoms, 48 k-points): 43 s on 16 vCPUs (AMD EPYC)."]}}